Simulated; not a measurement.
{"formula": "SrCo3O(PO4)3", "space_group": "P2_1/m", "property": "relaxed structure and formation energy", "method": {"name": "r²SCAN+U (U = 2.3 eV on Co)", "program": "dft", "known_error": "On oxides and halides with a U in our tests, it missed measured formation enthalpies by 0.03 eV per atom and volumes by 1% on average. Its competing phases and elements may have used any of our builds. Put on one zero, their energies agreed within 0.13 meV per atom in nine of ten, but about one magnetic run in fifty ended in another state."}, "notes": ["A learned potential took the relaxation's first steps, and DFT finished it. No distortion of lower symmetry was looked for, except any that an order of spins or orbitals brings, so the crystal may be unstable against one.", "The hull is built from a list of measured and predicted phases of these elements, in the same method. Most of those were relaxed by a learned potential and then loosely by DFT, which in a few left the potential's cell as it was.", "The energies of the metals with a U, and of O₂, F₂ and Cl₂, each have a shift that is fitted to measured formation enthalpies.", "A label such as Co1 counts that element's sites, in the structure's order.", "The formation energy is relative to fcc Sr (ferromagnetic in r²SCAN, unlike the real metal; the moments lower that metal by about 8 meV per Sr atom), Co's fitted energy, black P (measured enthalpies usually start from red P or else from white P, which lies higher) and O₂'s fitted energy.", "Our list of phases has no other structure of this formula, so none was compared.", "Its gap is called direct or indirect in the zone of the magnetic cell, which is twice as large as the crystal's primitive cell and folds its bands.", "In our tests on oxides, the gap in r²SCAN with a U missed measured ones by 0.5 eV on average, and was about as often too wide as too narrow.", "r²SCAN+U can choose the wrong magnetic order, or give one to a crystal that really has none."], "caution": "Some of these results are doubtful; see the notes after them.", "structure": {"cell": {"a": 7.339, "b": 6.358, "c": 10.309, "beta": 99.38}, "sites": [["Sr", "2e", 0.3172, 0.25, 0.7956], ["Co", "2a", 0, 0, 0], ["Co", "2e", 0.3448, 0.25, 0.1977], ["Co", "2e", 0.7895, 0.25, 0.439], ["P", "2e", 0.2174, 0.25, 0.4775], ["P", "2e", 0.6854, 0.25, 0.1096], ["P", "2e", 0.7481, 0.25, 0.7611], ["O", "2e", 0.0226, 0.25, 0.3929], ["O", "2e", 0.116, 0.25, 0.0852], ["O", "2e", 0.3585, 0.25, 0.3842], ["O", "2e", 0.4862, 0.25, 0.0378], ["O", "2e", 0.6555, 0.25, 0.2546], ["O", "2e", 0.7869, 0.25, 0.6196], ["O", "2e", 0.9358, 0.25, 0.8539], ["O", "4f", 0.2088, 0.5514, 0.9182], ["O", "4f", 0.2447, 0.0601, 0.5713], ["O", "4f", 0.3693, 0.5609, 0.2099]], "relaxed_in": "r²SCAN+U (U = 2.3 eV on Co)", "before_relaxation": {"source": "a guess, made by putting other elements into a known structure and scaling its cell", "space_group": "P2_1/m", "cell": {"a": 7.642, "b": 6.463, "c": 10.383, "beta": 100.06}, "sites": [["Sr", "2e", 0.338, 0.25, 0.8047], ["Co", "2a", 0, 0, 0], ["Co", "2e", 0.3489, 0.25, 0.1983], ["Co", "2e", 0.7906, 0.25, 0.4386], ["P", "2e", 0.2158, 0.25, 0.4855], ["P", "2e", 0.6858, 0.25, 0.1147], ["P", "2e", 0.7407, 0.25, 0.7637], ["O", "2e", 0.0195, 0.25, 0.4038], ["O", "2e", 0.1233, 0.25, 0.0887], ["O", "2e", 0.3451, 0.25, 0.3856], ["O", "2e", 0.4923, 0.25, 0.0325], ["O", "2e", 0.6408, 0.25, 0.258], ["O", "2e", 0.7868, 0.25, 0.6236], ["O", "2e", 0.9212, 0.25, 0.8664], ["O", "4f", 0.2063, 0.5476, 0.9044], ["O", "4f", 0.2473, 0.0598, 0.5815], ["O", "4f", 0.3778, 0.5607, 0.2097]]}}, "values": {"formation_energy_eV_per_atom": -2.149, "energy_above_hull_meV_per_atom": 49, "band_gap_eV": 1.0, "gap_is_direct": true, "least_direct_gap_eV": 1.0, "density_g_per_cm3": 3.96, "volume_Å3_per_atom": 11.86, "magnetic_order": "antiferromagnetic", "kind_of_order_is_decided_in_this_method": false, "net_moment_μB_per_formula_unit": 0.0, "dimensions_of_bonding": 3, "is_polar": false, "nearest_neighbours_Å": {"P–O": 1.52, "Co–O": 1.85, "Sr–O": 2.5}, "neighbours": {"Sr": "8 O (7 at 2.50 to 2.60 and 1 at 2.96 Å) [2 more O at 3.23 Å]", "Co1": "6 O (2 at 1.89, 2 at 1.94 and 2 at 2.19 Å) [CoO₆ octahedron, uneven bonds, angles 75 to 105°]", "Co2": "6 O at 1.88 to 2.26 Å [CoO₆ octahedron, uneven bonds, angles 66 to 121°]", "Co3": "5 O (1 at 1.85, 1 at 1.87 and 3 at 1.99 Å) [CoO₅ square pyramid]", "P1, P2 and P3": "4 O at 1.52 to 1.55 Å", "O1, O3 and O6": "1 P at 1.52 to 1.55 Å and 1 Co at 1.85 to 1.91 Å (P–O–Co 132 to 170°)", "O2": "3 Co (1 at 1.88 and 2 at 1.94 Å)", "O4, O8, O9 and O10": "1 P at 1.53 to 1.54 Å, 1 Co at 1.89 to 2.09 Å (P–O–Co 100 to 138°) and 1 Sr at 2.50 to 2.60 Å", "O5": "1 P at 1.55 Å and 2 Co at 1.99 and 2.26 Å", "O7": "1 P at 1.54 Å, 2 Co at 2.19 Å and 1 Sr at 2.96 Å"}, "shortest_distances_of_other_pairs_Å": {"Co–Co": 3.18, "Sr–P": 3.24, "Sr–Co": 3.74}, "lowest_mixture_of_other_formulas": [{"formula": "SrCo3(P2O7)2", "space_group": "P2_1/c", "share_of_atoms": 0.55, "formation_energy_eV_per_atom": -2.396, "structure_is_from": "the Materials Project"}, {"formula": "SrCoP2O7", "space_group": "P2_1/c", "share_of_atoms": 0.275, "formation_energy_eV_per_atom": -2.644, "structure_is_from": "the Materials Project"}, {"formula": "Co3O4", "space_group": "Fd-3m", "share_of_atoms": 0.117, "formation_energy_eV_per_atom": -1.309, "structure_is_from": "the Materials Project"}, {"formula": "O2", "share_of_atoms": 0.058}], "energy_above_that_mixture_meV_per_atom": 49}, "notes_on_the_results": {"notes": ["Through its 8 O, Sr shares edges with 2 Co and 2 P, and corners with 5 Co and 4 P. Through its 6 O, Co1 shares edges with 2 Sr and 2 Co, and corners with 2 Co (Co–O–Co 124°) and 4 P. Through its 6 O, Co2 shares an edge with 1 P, and corners with 3 Sr, 3 Co (Co–O–Co 124 to 125°) and 3 P. Through its 5 O, Co3 shares corners with 2 Sr, 1 Co (Co–O–Co 125°) and 5 P. Through its 4 O, P1 shares an edge with 1 Sr, and corners with 4 Co. Through its 4 O, P2 shares an edge with 1 Co, and corners with 3 Sr and 3 Co. Through its 4 O, P3 shares an edge with 1 Sr, and corners with 1 Sr and 5 Co.", "In its magnetic order, a distortion shifts atoms by up to 0.02 Å, which is averaged out in the structure that is given. Before that averaging, half of Co1 has 6 O (4 at 1.89 to 1.95 and 2 at 2.20 Å) and half has 6 O at 1.90 to 2.18 Å.", "Occupations of the d shells' natural orbitals, out of 1 for each spin, with U = 2.3 eV on Co: Co1, majority 1.00 × 2, 0.99 × 2, 0.60 and minority 0.99, 0.98, 0.27, 0.15, 0.09; Co2, majority 1.00 × 2, 0.99 × 2, 0.98 and minority 0.99, 0.32, 0.30, 0.15, 0.13; Co3, majority 1.00 × 3, 0.99 × 2 and minority 1.00, 0.30, 0.25, 0.17, 0.13.", "The electrons with a U may settle in several states, and this is the lowest that a search found in this cell."]}, "run_times": {"relaxation_and_ground_state": ["The learned potential PET-OMat, first guess at the structure, which DFT may not use (40 atoms): 10 s on 4 vCPUs (Intel Xeon).", "r²SCAN+U single point, 52 runs: from 15 s (40 atoms, 48 k-points, light settings) to 3.1 min (80 atoms, 40 k-points, spin-polarised) on 16 vCPUs (AMD EPYC), summing to 39 min.", "r²SCAN+U search for the lowest filling of the orbitals (40 atoms, 8 k-points, spin-polarised, light settings): 9.5 min on 4 vCPUs (AMD EPYC).", "r²SCAN+U search for the lowest filling of the orbitals (80 atoms, 4 k-points, spin-polarised, light settings): 73 s on 16 vCPUs (AMD EPYC).", "r²SCAN+U relaxation, 6 runs: from 23 s (40 atoms, 48 k-points, 8 steps) to 3.5 min (80 atoms, 24 k-points, spin-polarised, 7 steps) on 16 vCPUs (AMD EPYC), summing to 11 min.", "r²SCAN+U single point with band energies, 2 runs (80 atoms, 40 k-points, spin-polarised): 2.9 min (bands at 23 k-points) and 3.8 min (bands at 37 k-points) on 16 vCPUs (AMD EPYC).", "Together these used 16 vCPU-hours."]}}